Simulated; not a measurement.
{"title": "CH₃(g) + H* → CH₄(g), at a surface Ge atom on H-covered Ge(001)-2×1", "sort": "abstraction by a radical", "process": "epitaxy on Ge from the vapour, or its doping, pretreatment or contamination", "equation": "CH₃(g) + H* → CH₄(g)", "surface": "H-covered Ge(001)-2×1: rows of dimers, eight to a cell. Each dangling bond bears H. The site is a surface Ge atom. In the equation, * marks a group on the surface.", "molecules": ["the methyl radical"], "series": [{"series": "abstraction by a radical, as the reaction changes (crystal: Ge; face: (001)-2×1; cover of the other sites: H; at a surface Ge atom)", "what_changes": "the reaction", "here": "CH₃(g) + H* → CH₄(g)"}, {"series": "abstraction by a radical, as the crystal changes (reaction: CH₃(g) + H* → CH₄(g); face: (001)-2×1; cover of the other sites: H)", "what_changes": "the crystal", "here": "Ge, at a surface Ge atom"}, {"series": "abstraction by a radical, as the face changes (reaction: CH₃(g) + H* → CH₄(g); crystal: Ge; cover of the other sites: H; at a surface Ge atom)", "what_changes": "the face", "here": "(001)-2×1"}, {"series": "abstraction by a radical, as the site's atoms change (reaction: CH₃(g) + H* → CH₄(g); crystal: Ge; face: (001)-2×1; cover of the other sites: H)", "what_changes": "the site's atoms", "here": "at a surface Ge atom"}], "method": {"slab": "The slab has 7 atomic layers, and was built at the bulk's r²SCAN+rVV10 lattice constants. Its lowest two layers are held, as is the underside's ending of H. The top's reconstruction and cover were chosen, and weren't tested against others. For this record DFT relaxed all but the 64 held atoms of the slab's 160 (Ge₁₁₂H₄₈), in a periodic cell of 16.00 by 16.00 Å at 90° (2.56 nm²) that is 27.5 Å high.", "dft": "Plane-wave PAW DFT in our DFT code, with a cutoff of 510 eV (around which the plane waves fade out), the single k-point (0.25, 0.25), Gaussian smearing of 0.02 eV and a dipole correction. Each gas is one molecule in a box, at the same cutoff. Structures were converged on r²SCAN+rVV10's own forces, to 0.03 eV/Å unless a doubt says otherwise, by our optimiser, in which a learned potential only chooses the next point. Each energy is then a single point with a search for lower electronic states, magnetic ones included. The values in HSE06-D3(BJ), rev-vdW-DF2 and RPBE are such single points on r²SCAN+rVV10's structures, and not those methods' own minima or saddles. RPBE has no dispersion term, so can put a state that dispersion binds, as it does a large adsorbed molecule, far too high.", "search": "Paths were searched with the potential PET-MAD (PET-MAD-S 1.6, learned from r²SCAN without spin), with D3(BJ) added. From 1 choice of reacting atoms it relaxed 80 poses with the bonds half made, tried to climb from 16 of them to saddles, and drove the bonds from 10 other starts, and found 10 paths, repeats included. One of the lowest paths was then tried in DFT. Each saddle has a negative curvature in DFT, and was followed down on both sides. A lower path, or another reaction altogether, may exist. Any barrier between the gas and the path's start wasn't searched for in DFT.", "clusters": "A value “on a cluster” is the slab's in HSE06-D3(BJ), plus the named method's less HSE06-D3(BJ)'s on CH13Ge4, which is cut from each structure around the reacting atoms, with H on its 8 cut bonds. A gas is its own cluster. Those runs are our DFT code's, all-electron and scalar-relativistic, with the functionals in x2c-TZVPPall with added diffuse functions, and with no counterpoise correction. CCSD(T) is on restricted Hartree–Fock orbitals, with a frozen core and frozen natural orbitals, in x2c-TZVPPall, and MP2 adds the step to x2c-QZVPPall with diffuse functions, without extrapolating. Whatever the cluster leaves out, such as most of a molecule's binding by dispersion, stays the hybrid's. As a test of the cut, the change from r²SCAN+rVV10 to HSE06-D3(BJ) in the reaction energy differs by 0.02 eV between cluster and slab, or 1% of that value.", "zero_point_terms": "They are harmonic, from the vibrations of 10 atoms at and around the reacting bonds, with all the others held. Each is for r²SCAN+rVV10's own states, and needn't suit a method whose value is between others."}, "known_errors": ["This sort of step missed our check against measurements. Against 3 measured activation energies for an H atom to take hydrogen from silicon or diamond, with zero-point terms added and the lowest of our mechanisms for each, r²SCAN+rVV10 was off by 0.15 eV on average (131% of their mean size), and too low in each. Most of that error is diamond's, as silicon has almost no barrier.", "In 94 random steps of this kind, a second search with two to four times the tries found a path more than 0.1 eV lower, or one with no barrier, in 6, where barriers averaged 1.0 eV. Six slower ones hadn't ended, and neither search can find a mechanism that wasn't among its routes.", "On our structures, mostly of non-metals, VASP's single points repeated 133 of r²SCAN+rVV10's barriers to 0.008 eV on average (1% of their mean size), and 159 reaction energies to 0.012 eV (1%). A finer k-mesh moved such values by under 0.01 eV on average (under 1%), and by 0.17 eV at most.", "Energies are electronic ones, extrapolated to no smearing, with no zero-point, thermal or entropy terms and no spin–orbit coupling. They hold for this slab and coverage, and the slab's size wasn't varied for this case."], "reacting_bonds": {"site_and_mechanism": "the radical bonds to the H atom", "bonds_to_form": ["C161–H159"], "bonds_to_break": ["Ge11–H159"]}, "outcome": "One saddle was found on the path. The path's largest rise is from the path's end to the products apart.", "values": [{"quantity": "barrier", "definition": "The energy of the saddle less that of intermediate 1.", "eV": {"r²SCAN+rVV10": 0.05, "CCSD(T) on a cluster": 0.13, "HSE06-D3(BJ)": 0.06, "rev-vdW-DF2": -0.02, "RPBE": -0.1, "ωB97M-V on a cluster": 0.12}, "agreement": "The slab's 3 methods with dispersion lie on both sides of zero, and span 0.08 eV. RPBE, without dispersion, has the opposite sign to r²SCAN+rVV10.", "zero_point_term_to_add_eV": {"r²SCAN+rVV10": 0.0}}, {"quantity": "saddle's energy from the gas", "definition": "The energy of the saddle less that of the reactants apart. It's negative where the saddle lies below the gas's level.", "eV": {"r²SCAN+rVV10": -0.08, "CCSD(T) on a cluster": -0.03, "HSE06-D3(BJ)": -0.12, "rev-vdW-DF2": -0.15, "RPBE": 0.05, "ωB97M-V on a cluster": -0.05}, "agreement": "The slab's 3 methods with dispersion agree on the sign, and span 0.07 eV. RPBE, without dispersion, has the opposite sign to r²SCAN+rVV10.", "zero_point_term_to_add_eV": {"r²SCAN+rVV10": 0.04}}, {"quantity": "reverse barrier", "definition": "The energy of the saddle less that of the path's end.", "eV": {"r²SCAN+rVV10": 1.54, "CCSD(T) on a cluster": 1.65, "HSE06-D3(BJ)": 1.66, "rev-vdW-DF2": 1.69, "RPBE": 1.67, "ωB97M-V on a cluster": 1.72}, "agreement": "The slab's 3 methods with dispersion span 0.15 eV, or 10% of r²SCAN+rVV10's value.", "zero_point_term_to_add_eV": {"r²SCAN+rVV10": -0.18}}, {"quantity": "largest rise", "definition": "Each method's own largest rise from one state to a later one, between the reactants and the products, among the states that it calculated. In r²SCAN+rVV10 it's from the path's end to the products apart.", "eV": {"r²SCAN+rVV10": 0.12, "CCSD(T) on a cluster": 0.15, "HSE06-D3(BJ)": 0.17, "rev-vdW-DF2": 0.12, "RPBE": 0.15, "ωB97M-V on a cluster": 0.15}, "agreement": "The slab's 3 methods with dispersion span 0.05 eV, or 42% of r²SCAN+rVV10's value.", "zero_point_term_to_add_eV": {"r²SCAN+rVV10": -0.02}}, {"quantity": "adsorption energy", "definition": "The energy of intermediate 1 less that of the reactants apart. It's negative where the gas binds, before it reacts. Only places near the reacting sites were searched.", "eV": {"r²SCAN+rVV10": -0.14, "CCSD(T) on a cluster": -0.16, "HSE06-D3(BJ)": -0.18, "rev-vdW-DF2": -0.13, "RPBE": 0.15, "ωB97M-V on a cluster": -0.17}, "agreement": "The slab's 3 methods with dispersion agree on the sign, and span 0.05 eV, or 36% of r²SCAN+rVV10's value. RPBE, without dispersion, has the opposite sign to r²SCAN+rVV10.", "zero_point_term_to_add_eV": {"r²SCAN+rVV10": 0.04}}, {"quantity": "reaction energy", "definition": "The energy of the products apart less that of the reactants apart. It's negative where the step releases energy. The surface after was relaxed from this path's end, and may not be in its lowest form.", "eV": {"r²SCAN+rVV10": -1.5, "CCSD(T) on a cluster": -1.54, "HSE06-D3(BJ)": -1.61, "rev-vdW-DF2": -1.73, "RPBE": -1.7, "ωB97M-V on a cluster": -1.62}, "agreement": "The slab's 3 methods with dispersion agree on the sign, and span 0.23 eV, or 15% of r²SCAN+rVV10's value. RPBE, without dispersion, has the same sign as r²SCAN+rVV10.", "zero_point_term_to_add_eV": {"r²SCAN+rVV10": 0.2}}, {"quantity": "reaction energy before anything leaves", "definition": "The energy of the path's end less that of the reactants apart.", "eV": {"r²SCAN+rVV10": -1.62, "CCSD(T) on a cluster": -1.69, "HSE06-D3(BJ)": -1.78, "rev-vdW-DF2": -1.84, "RPBE": -1.62, "ωB97M-V on a cluster": -1.77}, "agreement": "The slab's 3 methods with dispersion agree on the sign, and span 0.22 eV, or 14% of r²SCAN+rVV10's value. RPBE, without dispersion, has the same sign as r²SCAN+rVV10.", "zero_point_term_to_add_eV": {"r²SCAN+rVV10": 0.22}}, {"quantity": "desorption energy of what leaves", "definition": "The energy of the products apart less that of the path's end. It includes the surface's relaxation afterwards, and no barrier to it was searched for.", "eV": {"r²SCAN+rVV10": 0.12, "CCSD(T) on a cluster": 0.15, "HSE06-D3(BJ)": 0.17, "rev-vdW-DF2": 0.12, "RPBE": -0.09, "ωB97M-V on a cluster": 0.15}, "agreement": "The slab's 3 methods with dispersion agree on the sign, and span 0.05 eV, or 42% of r²SCAN+rVV10's value. RPBE, without dispersion, has the opposite sign to r²SCAN+rVV10.", "zero_point_term_to_add_eV": {"r²SCAN+rVV10": -0.02}}], "rate_constants": {"about": "log₁₀ of rates in s⁻¹ over one saddle at one site, by harmonic transition-state theory. Each takes its method's energies, and r²SCAN+rVV10's quantum vibrations of the atoms that the zero-point terms cover, with those under 50 cm⁻¹ raised to that. The spread is that of the methods with dispersion. It isn't the whole error, since tunnelling, other paths, anharmonic motion and the other atoms' entropy are left out. None is given where a barrier is too low for the theory, or from a molecule that the method binds by under 3kT. They haven't been checked against measurements, and aren't rates of growth or etching.", "tables": [{"of": "From the gas over the saddle. It's for a free site and an ideal gas at 1 Torr, and holds while adsorbed molecules mostly desorb again. None is given where they would mostly fill the site.", "rates": [{"celsius": 300, "log10_per_second": {"r²SCAN+rVV10": 4.2, "CCSD(T) on a cluster": 3.8, "HSE06-D3(BJ)": 4.6, "rev-vdW-DF2": 4.9, "RPBE": 3.1, "ωB97M-V on a cluster": 4.0}, "spread_in_decades": 1.1}, {"celsius": 400, "log10_per_second": {"r²SCAN+rVV10": 4.3, "CCSD(T) on a cluster": 3.9, "HSE06-D3(BJ)": 4.6, "rev-vdW-DF2": 4.8, "RPBE": 3.3, "ωB97M-V on a cluster": 4.0}, "spread_in_decades": 0.9}, {"celsius": 500, "log10_per_second": {"r²SCAN+rVV10": 4.3, "CCSD(T) on a cluster": 4.0, "HSE06-D3(BJ)": 4.5, "rev-vdW-DF2": 4.7, "RPBE": 3.4, "ωB97M-V on a cluster": 4.1}, "spread_in_decades": 0.7}]}, {"of": "Backwards from the path's end over the saddle. The molecule can desorb instead, so this doesn't rank gases by how readily they react.", "rates": [{"celsius": 300, "log10_per_second": {"r²SCAN+rVV10": null, "CCSD(T) on a cluster": null, "HSE06-D3(BJ)": -1.6, "rev-vdW-DF2": null, "RPBE": null, "ωB97M-V on a cluster": null}}]}]}, "notes": ["Where two minima follow each other on the path, the saddle between them wasn't located. They can differ in conformation or in bonding.", "In the potential, 10 of the 10 paths that were found reached the product with no saddle."], "states": {"about": "All of these are r²SCAN+rVV10's, unless a key names another method. An atom's number is its place in the cell, and a bonded neighbour is any atom within about 1.3 times the sum of the covalent radii, which at a saddle can be a mere contact. Energies count from the surface before the step, with any arriving gas far away. An imaginary wavenumber is from DFT's curvature along a direction that the optimiser's model gave, so its size is a lower limit. Stiff vibrations are the harmonic ones above 1300 cm⁻¹, of the atoms around the reacting bonds alone. Bader's charges are left out where their basins were doubtful, and on a slab with covalent bonds between like atoms, where their signs can mislead. Löwdin's are on another scale, and are too positive by the electrons that their orbitals miss, as their mean shows. Atoms' moments are Hirshfeld's. A slab's gap and edges are those of the whole thin slab at its k-points, surface states and underside included, so they aren't the material's own. Those points omit Γ, so they can overstate even the slab's gap, and serve only to compare states. Where a molecule has no bound empty level, its LUMO is a state of its box. The dipole is the whole cell's, and is positive where its positive end is on top.", "in_order": [{"state": "the surface before the step", "is": "a minimum", "lengths_Å": {"Ge11–H159": 1.54}, "stiff_vibrations_per_cm": [2048, 2054], "bonded_neighbours_Å": {"Ge11": "H159 1.54, Ge23 2.45, Ge27 2.45, Ge12 2.50", "H159": "Ge11 1.54"}, "loewdin_charges_e": {"Ge11": 0.1, "H159": -0.02, "mean of all atoms": 0.03}, "gap_eV": {"r²SCAN+rVV10": 1.78, "HSE06-D3(BJ)": 2.17}, "band_edges_from_the_vacuum_eV": {"r²SCAN+rVV10": {"highest_filled": -5.12, "lowest_empty": -3.34}, "HSE06-D3(BJ)": {"highest_filled": -5.29, "lowest_empty": -3.12}}, "dipole_e_Å": 0.2}, {"state": "the arriving gas", "is": "a molecule of CH₃", "stiff_vibrations_per_cm": [1402, 1403, 3114, 3293, 3294], "bonded_neighbours_Å": {"C161": "H164 1.08, H163 1.08, H162 1.08"}, "loewdin_charges_e": {"C161": -0.48, "mean of all atoms": 0.04}, "moments_muB": {"molecule": 1.0, "C161": 0.82}, "homo_lumo_gap_eV": {"r²SCAN+rVV10": 3.84, "HSE06-D3(BJ)": 4.4}}, {"state": "the path's start", "is": "a minimum", "energy_eV": -0.13, "lengths_Å": {"C161–H159": 3.3, "Ge11–H159": 1.54}}, {"state": "intermediate 1", "is": "a minimum", "energy_eV": -0.14, "lengths_Å": {"C161–H159": 2.86, "Ge11–H159": 1.54}, "stiff_vibrations_per_cm": [1392, 1395, 2050, 2061, 3106, 3279, 3293], "bonded_neighbours_Å": {"Ge11": "H159 1.54, Ge23 2.45, Ge27 2.45, Ge12 2.49", "H159": "Ge11 1.54", "C161": "H164 1.08, H163 1.08, H162 1.08"}, "loewdin_charges_e": {"Ge11": 0.1, "H159": -0.02, "C161": -0.47, "mean of all atoms": 0.03}, "moments_muB": {"cell": 1.0, "C161": 0.78}, "gap_eV": {"r²SCAN+rVV10": 1.78, "HSE06-D3(BJ)": 2.17}, "dipole_e_Å": 0.22}, {"state": "the saddle", "is": "a saddle", "energy_eV": -0.08, "lengths_Å": {"C161–H159": 2.04, "Ge11–H159": 1.57}, "angles_deg": {"Ge11–H159–C161": 155}, "imaginary_wavenumber_per_cm": 137, "stiff_vibrations_per_cm": [1397, 1401, 1696, 2049, 3104, 3276, 3283], "bonded_neighbours_Å": {"Ge11": "H159 1.57, Ge23 2.45, Ge27 2.45, Ge12 2.50", "H159": "Ge11 1.57", "C161": "H163 1.08, H164 1.08, H162 1.08"}, "loewdin_charges_e": {"Ge11": 0.09, "H159": 0.0, "C161": -0.48, "mean of all atoms": 0.03}, "moments_muB": {"cell": 1.0, "C161": 0.69}, "gap_eV": {"r²SCAN+rVV10": 1.78, "HSE06-D3(BJ)": 2.17}, "dipole_e_Å": 0.26}, {"state": "the path's end", "is": "a minimum", "energy_eV": -1.62, "lengths_Å": {"C161–H159": 1.09, "Ge11–H159": 3.04}, "bonded_neighbours_Å": {"Ge11": "Ge27 2.46, Ge23 2.46, Ge12 2.51", "H159": "C161 1.09", "C161": "H164 1.09, H163 1.09, H162 1.09, H159 1.09"}, "loewdin_charges_e": {"Ge11": 0.02, "H159": 0.18, "C161": -0.64, "mean of all atoms": 0.03}, "moments_muB": {"cell": 1.0, "Ge11": 0.52}, "gap_eV": {"r²SCAN+rVV10": 0.9, "HSE06-D3(BJ)": 1.22}, "dipole_e_Å": 0.19}, {"state": "the surface after the step", "is": "a minimum", "stiff_vibrations_per_cm": [2050], "bonded_neighbours_Å": {"Ge11": "Ge23 2.46, Ge27 2.46, Ge12 2.52"}, "loewdin_charges_e": {"Ge11": 0.02, "mean of all atoms": 0.03}, "moments_muB": {"cell": 1.0, "Ge11": 0.54}, "gap_eV": {"r²SCAN+rVV10": 0.89, "HSE06-D3(BJ)": 1.22}, "band_edges_from_the_vacuum_eV": {"r²SCAN+rVV10": {"highest_filled": -4.99, "lowest_empty": -4.09}, "HSE06-D3(BJ)": {"highest_filled": -5.14, "lowest_empty": -3.92}}, "dipole_e_Å": 0.17}, {"state": "the leaving gas", "is": "a molecule of CH₄", "lengths_Å": {"C161–H159": 1.09}, "bonded_neighbours_Å": {"H159": "C161 1.09", "C161": "H162 1.09, H159 1.09, H163 1.09, H164 1.09"}, "loewdin_charges_e": {"H159": 0.21, "C161": -0.65, "mean of all atoms": 0.04}, "homo_lumo_gap_eV": {"r²SCAN+rVV10": 9.74, "HSE06-D3(BJ)": 10.18}}]}, "structures": {"about": "Positions in Å of the reacting groups and the atoms that hold them, with the vacuum along +z. The slab is periodic in its plane, so two bonded atoms may be printed a cell apart. The minima and saddles are r²SCAN+rVV10's.", "the path's start": "Ge11 8.76 8.01 15.34; Ge12 11.25 8.01 15.34; Ge23 8.12 6.00 14.09; Ge27 8.12 10.00 14.07; H159 8.20 8.03 16.78; C161 10.28 6.10 18.46; H162 9.63 5.24 18.44; H163 11.35 5.98 18.42; H164 9.86 7.08 18.62", "the saddle": "Ge11 8.75 8.00 15.35; Ge12 11.25 8.00 15.34; Ge23 8.12 6.01 14.06; Ge27 8.12 9.99 14.08; H159 8.11 7.92 16.78; C161 6.73 7.36 18.17; H162 6.13 6.79 17.49; H163 7.44 6.86 18.81; H164 6.44 8.38 18.41", "the path's end": "Ge11 8.76 8.01 15.36; Ge12 11.27 8.00 15.33; Ge23 8.11 6.01 14.08; Ge27 8.11 10.00 14.08; H159 6.78 6.63 17.21; C161 6.12 6.24 17.98; H162 5.35 5.63 17.52; H163 6.71 5.63 18.67; H164 5.67 7.06 18.52"}, "run_times": ["relaxations with the learned potential PET-MAD and D3(BJ) (160 atoms): 31 s on 8 vCPUs (AMD EPYC).", "search for the step's paths with the learned potential PET-MAD and D3(BJ) (164 atoms): 1,177 s on 16 vCPUs (AMD EPYC).", "r²SCAN+rVV10 relaxation in our DFT code, with the learned potential PET-MAD choosing the steps, 2 runs (159 to 160 atoms): 102 to 612 s each on 16 vCPUs (AMD EPYC).", "r²SCAN+rVV10 single point in our DFT code, with a search for lower electronic states, 6 runs (159 to 164 atoms): 247 to 1,075 s each on 16 vCPUs (AMD EPYC, AMD EPYC 9755, Intel Xeon).", "r²SCAN+rVV10 relaxation of a molecule in our DFT code, with the learned potential PET-MAD choosing the steps, 2 runs (4 to 5 atoms): 11 to 38 s each on 8 vCPUs (AMD EPYC).", "r²SCAN+rVV10 single point of a molecule in our DFT code, with a search for lower electronic states, 2 runs (4 to 5 atoms): 19 to 21 s each on 8 vCPUs (AMD EPYC, AMD EPYC 9755).", "r²SCAN+rVV10 search for saddles and their ends in our DFT code, with the learned potential PET-MAD choosing the steps (164 atoms): 7,982 s on 16 vCPUs (AMD EPYC).", "rev-vdW-DF2 single point of a molecule in our DFT code, with a search for lower electronic states, 2 runs (4 to 5 atoms): 12 s each on 8 vCPUs (AMD EPYC, AMD EPYC 9755).", "RPBE single point of a molecule in our DFT code, with a search for lower electronic states, 2 runs (4 to 5 atoms): 7 to 8 s each on 8 vCPUs (AMD EPYC, AMD EPYC 9755).", "HSE06-D3(BJ) single point of a molecule in our DFT code, with a search for lower electronic states, 2 runs (4 to 5 atoms): 12 to 14 s each on 8 vCPUs (AMD EPYC, AMD EPYC 9755).", "rev-vdW-DF2 single point in our DFT code, with a search for lower electronic states (160 atoms): 142 s on 16 vCPUs (AMD EPYC).", "RPBE single point in our DFT code, with a search for lower electronic states (160 atoms): 141 s on 16 vCPUs (AMD EPYC).", "HSE06-D3(BJ) single point in our DFT code, with a search for lower electronic states (160 atoms): 40 s on one H200.", "rev-vdW-DF2 single points on 4 structures in our DFT code, with a search for lower electronic states (164 atoms): 1,035 s on 16 vCPUs (AMD EPYC).", "RPBE single points on 4 structures in our DFT code, with a search for lower electronic states (164 atoms): 1,133 s on 16 vCPUs (AMD EPYC).", "HSE06-D3(BJ) single points on 4 structures in our DFT code, with a search for lower electronic states (164 atoms): 157 s on one H100.", "r²SCAN+rVV10 force constants by finite differences in our DFT code, 5 runs (159 to 164 atoms): 910 to 7,058 s each on 16 vCPUs (AMD EPYC, Intel Xeon).", "r²SCAN+rVV10 force constants by finite differences in our DFT code, 2 runs (4 to 5 atoms): 78 to 80 s each on 8 vCPUs (AMD EPYC, AMD EPYC 9755).", "single points of a molecule or a capped cluster in HSE06-D3(BJ), ωB97M-V, r²SCAN+rVV10, in a triple-zeta basis, in our DFT code, 7 runs (4 to 18 atoms): 3 to 21 s each on 8 vCPUs (AMD EPYC).", "CCSD(T) of a molecule or a capped cluster in a triple-zeta basis, with MP2 in a quadruple-zeta one, in our DFT code, 5 runs (13 to 18 atoms): 45 to 529 s each on 16 vCPUs (AMD EPYC).", "CCSD(T) of a molecule or a capped cluster in a triple-zeta basis, with MP2 in a quadruple-zeta one, in our DFT code, 2 runs (4 to 5 atoms): 3 s each on 8 vCPUs (AMD EPYC)."]}